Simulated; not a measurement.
{"formula": "CaMg3SiN4", "space_group": "I4_1/a", "property": "surface energy and band edges", "of": {"face": "(1 0 1)", "termination": "Mg, with Mg (out of MgN) at 0.15 Å, MgN at 0.81 Å, N (out of MgN) at 0.94 Å and CaMg at 1.22 Å beneath it as cut"}, "method": {"name": "r²SCAN on a slab, with HSE06 for the band edges that are marked so", "program": "dft", "known_error": "In our tests on ten faces, ionisation energies were on average 0.4 eV off in HSE06 and 0.8 in r²SCAN, and up to 1.1 and 1.7 too low (MgO), and seven faces' affinities 0.3 and 0.4 eV off on average, and up to 0.9 and 1.2; the surface energy is untested."}, "notes": ["The band edges are the crystal's own, and leave out the face's states in the gap.", "The cut isn't flat, but goes round some atoms.", "The cut breaks 16.0 Mg–N (2.04 to 2.25 Å) and 8.0 Ca–N (2.53 to 2.91 Å) bonds per nm², for the two new faces together.", "The slab is bare and stoichiometric. A learned potential (PET-OMat) chose its cut and starting positions, from which r²SCAN relaxed it, with its middle held. A reconstruction may have been missed.", "The remaining notes are on the crystal's structure and ground state.", "The gap in r²SCAN is typically 20 to 30% too narrow, by our tests."], "caution": "Some of these results are doubtful; see the notes after them.", "structure": {"origin_choice": 2, "cell": {"a": 11.376, "c": 13.413}, "sites": [["Ca", "16f", 0.2255, 0.0148, 0.4037], ["Mg", "16f", 0.0067, 0.3841, 0.3221], ["Mg", "16f", 0.0155, 0.0886, 0.0605], ["Mg", "16f", 0.0294, 0.094, 0.5612], ["Si", "16f", 0.0399, 0.0693, 0.8032], ["N", "16f", 0.0398, 0.3992, 0.9137], ["N", "16f", 0.0539, 0.4289, 0.699], ["N", "16f", 0.0877, 0.4226, 0.1843], ["N", "16f", 0.0992, 0.42, 0.4537]], "relaxed_in": "r²SCAN", "starting_structure": "a measured one from the Crystallography Open Database", "slab": {"atoms": 216, "thickness_A": 26.0, "surface_cell": {"a": 10.47, "b": 10.47, "gamma": 65.8}}}, "values": {"surface_energy_J_per_m2": 1.7, "ionisation_energy_eV": 3.39, "electron_affinity_eV": 0.3, "ionisation_energy_hse06_eV": 3.75, "electron_affinity_hse06_eV": 0.05, "gap_at_face_eV": 1.38, "filled_surface_states_above_valence_top_eV": 0.33, "empty_surface_states_below_conduction_bottom_eV": 1.38, "tensile_surface_stress_averaged_over_directions_N_per_m": 1.8, "outer_atoms_move_out_from_slab_middle_A": {"Mg": -0.34}}, "ground_state": {"method": "r²SCAN", "program": "dft", "energy_above_hull_meV_per_atom": 0, "magnetic_order": "none"}, "notes_on_the_results": {"notes": ["Relaxing moves Mg atoms by up to 1.3 Å, so the values are of a face that has rearranged, and may no longer end as it was cut."]}, "run_times": {"this_property": ["The learned potential PET-OMat, first guess at the structure, which DFT may not use (72 atoms): 13 s on 4 vCPUs (AMD EPYC).", "The learned potential PET-OMat, screening and relaxations of candidate slabs, 6 runs: from 16 s (at most 128 atoms) to 8.8 min (at most 200 atoms, 5 faces) on 16 vCPUs (AMD EPYC), summing to 19 min.", "r²SCAN relaxation in a fixed cell, 8 runs (cell with vacuum): from 55 s (144 atoms, 4 k-points, 5 steps) to 4.6 min (216 atoms, 9 k-points, 5 steps) on 16 vCPUs (AMD EPYC), summing to 15 min.", "r²SCAN single point, 16 runs: from 13 s (72 atoms, 16 k-points) to 3.0 min (216 atoms, 9 k-points, cell with vacuum) on 16 vCPUs (AMD EPYC), summing to 14 min.", "r²SCAN single point with band energies, 5 runs: from 8 s (72 atoms, 2×2×2 k-mesh, bands at 1 k-point) to 7.3 min (216 atoms, 9 k-points, bands at 10 k-points, cell with vacuum) on 16 vCPUs (AMD EPYC), summing to 22 min.", "HSE06 single point with band energies (72 atoms, 2×2×2 k-mesh, bands at 1 k-point): 29 s on 32 vCPUs (AMD EPYC).", "HSE06 single point, 4 runs (144 atoms, 4 k-points, cell with vacuum): 4.8 to 7.5 min each on 16 vCPUs (AMD EPYC), summing to 26 min.", "Together these used 26 vCPU-hours.", "These runs were for 4 cuts of its faces together."]}}